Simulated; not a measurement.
{"formula": "C2H10CdCl4N2", "space_group": "P2_1/c", "property": "electric field gradients and quadrupole couplings", "method": {"name": "r²SCAN+rVV10", "program": "dft", "known_error": "In our tests on 74 crystals, 83 quadrupole couplings of various elements lay typically 10% from the measured ones, and within 25% four times in five, though small ones can be far off."}, "notes": ["The gradients are for atoms at rest. Vzz is the tensor's principal value of largest size. A coupling is the size of eQVzz/h, for the isotope's tabulated quadrupole moment Q (Stone, IAEA, INDC(NDS)-0833, 2021). A site's number counts its element's sites in the structure's order.", "Our tests had no ²H, and no ¹⁴N in a molecule. Where water or a CH₃, NH₃ or NH₄ group turns, a measured coupling is an average, and can be far smaller.", "The remaining notes are on the crystal's structure and ground state.", "The gap in r²SCAN+rVV10 is typically 20 to 30% too narrow, by our tests."], "values": {"sites": {"N": {"Vzz_1e21_V_per_m2": 2.34, "asymmetry": 0.11, "isotope": "14N", "quadrupole_coupling_size_MHz": 1.16, "highest_NQR_line_MHz": 0.898}, "H1": {"Vzz_1e21_V_per_m2": 2.7, "asymmetry": 0.03, "isotope": "2H", "quadrupole_coupling_size_MHz": 0.186, "highest_NQR_line_MHz": 0.141}, "H2": {"Vzz_1e21_V_per_m2": 2.75, "asymmetry": 0.04, "isotope": "2H", "quadrupole_coupling_size_MHz": 0.19, "highest_NQR_line_MHz": 0.145}, "H3": {"Vzz_1e21_V_per_m2": 2.63, "asymmetry": 0.03, "isotope": "2H", "quadrupole_coupling_size_MHz": 0.182, "highest_NQR_line_MHz": 0.138}, "H4": {"Vzz_1e21_V_per_m2": 2.58, "asymmetry": 0.07, "isotope": "2H", "quadrupole_coupling_size_MHz": 0.179, "highest_NQR_line_MHz": 0.137}, "H5": {"Vzz_1e21_V_per_m2": 2.57, "asymmetry": 0.06, "isotope": "2H", "quadrupole_coupling_size_MHz": 0.178, "highest_NQR_line_MHz": 0.136}, "Cd": {"Vzz_1e21_V_per_m2": -5.17, "asymmetry": 0.16}, "C": {"Vzz_1e21_V_per_m2": 3.67, "asymmetry": 0.41}, "Cl1": {"Vzz_1e21_V_per_m2": 9.18, "asymmetry": 0.42, "Vzz_axis": "at 87° to the line to its nearest atom, an H", "isotope": "35Cl", "quadrupole_coupling_size_MHz": 18.1, "highest_NQR_line_MHz": 9.33}, "Cl2": {"Vzz_1e21_V_per_m2": 5.55, "asymmetry": 0.25, "Vzz_axis": "at 86° to the line to its nearest atom, an H", "isotope": "35Cl", "quadrupole_coupling_size_MHz": 11.0, "highest_NQR_line_MHz": 5.54}}}, "structure": {"cell": {"a": 8.602, "b": 7.313, "c": 7.235, "beta": 92.7}, "sites": [["N", "4e", 0.2823, 0.0192, 0.4725], ["H", "4e", 0.1923, 0.55, 0.0321], ["H", "4e", 0.2698, 0.4933, 0.8302], ["H", "4e", 0.2714, 0.1575, 0.5016], ["H", "4e", 0.4392, 0.6979, 0.0125], ["H", "4e", 0.4401, 0.535, 0.1944], ["Cd", "2a", 0, 0, 0], ["C", "4e", 0.4349, 0.5521, 0.0443], ["Cl", "4e", 0.0397, 0.7029, 0.2041], ["Cl", "4e", 0.2967, 0.0498, 0.0296]], "relaxed_in": "r²SCAN+rVV10", "starting_structure": "a measured one from the Crystallography Open Database"}, "ground_state": {"method": "r²SCAN+rVV10", "program": "dft", "energy_above_hull_meV_per_atom": 59, "magnetic_order": "none"}, "notes_on_the_results": {"notes": ["By Löwdin's projections, Cl1's p orbital along the axis of Vzz holds 1.84 electrons, and the two across it 1.94 each on average; Cl2's p orbital along the axis of Vzz holds 1.85 electrons, and the two across it 1.91 each on average. These counts move charge from anions to cations, so they compare only between sites with like neighbours, and to about 0.03 electron. In our tests an imbalance of under 0.2 electron followed the gradient poorly."]}, "run_times": {"this_property": ["r²SCAN+rVV10 single point with electric field gradients (38 atoms, 90 k-points): 11 s on 16 vCPUs (AMD EPYC).", "r²SCAN+rVV10 single point (38 atoms, 90 k-points): 18 s on 16 vCPUs (AMD EPYC).", "Together these used 7.7 vCPU-minutes."]}}